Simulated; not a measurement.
{"material": "amorphous Si₃₄Ti₇Te₅₉ oxide", "nominal_atomic_percent": {"O": 66.67, "Si": 11.33, "Te": 19.67, "Ti": 2.33}, "how_its_cells_were_made": "The learned potential PET-MAD-S 1.6 cooled 6 melts of about 100 atoms (starting temperature 3500 to 3900 K) at 77 to 85 K/ps, with its pressure corrected to DFT's, to 45% of their starting temperature, and then to 300 K in a few ps. VASP, in r²SCAN+rVV10 without spin, then relaxed each glass's atoms and volume at 0 K. Springs kept the hot anions from pairing. So fast a quench leaves more disorder than a real glass has, and the composition may really crystallise or unmix.", "cell": "Number 1 of 6. One cell's values scatter about the glass's.", "atoms_in_the_cell": {"O": 66, "Si": 11, "Te": 20, "Ti": 2}, "structure": {"method": "A learned potential's quench, last relaxed in r²SCAN+rVV10 by our DFT code.", "cubic_cell_side_angstrom": 11.379, "positions_angstrom": {"O": [[5.45, 8.97, 3.56], [7.31, 2.11, 2.23], [4.14, 6.67, 3.24], [4.59, 2.83, 1.86], [0.39, 0.66, 8.73], [1.05, 8.78, 11.38], [6.23, 7.82, 1.4], [9.45, 1.99, 8.99], [1.05, 5.62, 4.06], [3.44, 9.71, 11.18], [6.9, 6.85, 3.91], [1.46, 2.22, 4.8], [2.98, 3.27, 11.21], [5.75, 4.4, 9.68], [11.32, 2.68, 11.06], [10.96, 2.57, 6.72], [9.22, 9.87, 5.14], [1.6, 3.1, 8.92], [4.11, 10.47, 5.47], [4.71, 4.0, 7.42], [5.18, 0.56, 11.06], [2.79, 5.5, 6.21], [0.82, 9.36, 5.35], [8.68, 5.02, 7.53], [9.76, 7.48, 6.49], [10.12, 1.4, 4.16], [7.28, 6.32, 10.92], [10.6, 6.77, 11.07], [0.94, 1.76, 2.15], [10.35, 9.15, 9.99], [9.01, 3.72, 5.06], [5.52, 10.76, 8.49], [1.22, 5.13, 10.83], [2.97, 0.29, 9.33], [8.23, 1.18, 11.24], [6.86, 1.64, 9.09], [5.05, 0.92, 3.73], [2.98, 0.35, 1.52], [6.11, 4.51, 3.26], [8.51, 11.09, 2.06], [10.64, 0.24, 0.64], [2.12, 10.91, 6.77], [4.29, 1.56, 6.5], [9.38, 10.11, 7.63], [5.44, 8.16, 10.28], [6.64, 2.36, 5.06], [2.0, 11.11, 4.04], [10.72, 10.2, 3.23], [2.99, 8.54, 4.74], [2.56, 4.5, 2.16], [11.34, 4.88, 1.83], [0.07, 5.4, 6.64], [4.62, 5.21, 0.57], [3.22, 8.62, 8.52], [7.85, 8.97, 11.13], [10.08, 8.83, 1.26], [1.55, 7.01, 1.86], [8.16, 8.83, 2.96], [6.81, 5.03, 5.89], [8.07, 3.68, 10.48], [3.27, 8.91, 2.13], [10.74, 4.41, 9.11], [4.15, 3.65, 4.69], [3.22, 5.15, 9.3], [7.92, 8.38, 8.63], [5.14, 6.53, 8.12]], "Si": [[3.72, 3.98, 1.14], [2.21, 4.1, 10.02], [9.39, 9.74, 2.4], [10.84, 8.34, 11.33], [2.44, 10.08, 5.31], [8.15, 2.16, 9.91], [6.72, 8.12, 2.94], [6.73, 7.84, 11.23], [3.96, 8.24, 3.48], [4.69, 5.08, 8.64], [1.33, 5.52, 2.44]], "Te": [[10.15, 5.97, 8.03], [8.65, 9.9, 9.53], [10.86, 2.99, 4.83], [5.04, 8.47, 8.38], [9.04, 1.44, 1.55], [5.45, 0.42, 5.51], [2.68, 7.94, 0.52], [2.49, 1.47, 3.33], [0.85, 1.13, 0.3], [5.46, 5.68, 4.57], [8.45, 8.78, 6.6], [10.78, 4.8, 11.31], [10.89, 10.77, 5.04], [1.35, 6.52, 5.71], [4.94, 1.01, 9.19], [3.28, 3.34, 6.3], [7.69, 3.48, 6.37], [4.46, 10.75, 1.0], [1.66, 10.59, 8.57], [6.53, 4.62, 0.01]], "Ti": [[11.19, 2.46, 8.53], [5.93, 2.65, 3.24]]}}, "density": {"method": "The volume that VASP's r²SCAN+rVV10 gave after the learned potential's quench.", "known_error": "It was 4% from the measured density (root mean square) in 45 oxide glasses and dense films.", "g_per_cm3": 4.52}, "thermal_conductivity": {"method": "Calculated by the harmonic theory of Allen and Feldman, in r²SCAN+rVV10 without spin, by our plane-wave PAW DFT code. That relaxed the cell's atoms again at its volume, to 0.003 eV/Å, and found its force constants by perturbation theory, at 500 eV and Γ. They were interpolated to 4×4×4 wavevectors, with the long-ranged forces of the Born charges. A mode's diffusivity sums its couplings to the others by the heat flux, and we gave that sum's delta function a Gaussian's standard deviation of 1.1 meV, which is four spacings of the lower half of the modes. The modes have Bose–Einstein statistics, and the structure is frozen at every temperature. Anharmonicity, the long free paths of sound waves, any electrons' heat and a film's interfaces are left out.", "known_error": "It usually reads low, and it failed its check on films. For about 55 bulk oxide glasses at room temperature, it gave a median 0.8 of the measured value, and 0.65 to 1.1 for eight in ten. About a quarter of those were measured as diffusivities, which we multiplied by our own heat capacities. For 19 oxide and nitride films the median was 0.8 too, but that range was 0.5 to 1.6, and it predicted the changes between one laboratory's films no better than assuming none. In–Zn and In–Ga–Zn oxides read 0.45 to 0.75, and no oxide of Hf or Zr could be checked. Other temperatures are nearly unchecked, and the cold values can be much lower still, as Si₃N₄'s was at 100 K.", "at_300_k_w_per_m_k": 0.554, "along_x_y_and_z_at_300_k_w_per_m_k": [0.618, 0.492, 0.552], "by_temperature_w_per_m_k": {"100 K": 0.313, "150 K": 0.408, "200 K": 0.472, "250 K": 0.519, "300 K": 0.554, "400 K": 0.601, "500 K": 0.629, "600 K": 0.647}}, "dielectric_response": {"method": "Perturbation theory in r²SCAN+rVV10 by our DFT code, on a shifted 2×2×2 mesh, with the ions' part from the harmonic modes at Γ. One soft mode can dominate that part in a cell.", "known_error": "These weren't themselves checked against measurements. In 356 oxide cells both constants were a median 2% above those of a method in VASP, whose static constant erred by about 25% against measured oxides. That one was 1.6 to 1.8 times too high for five of nine films with much La or Zr, and only 0.4 to 0.6 of the four highest measured constants, those of Nb₂O₅, SrTa₂O₆, LaLuO₃ and a bismuth borate.", "electronic_dielectric_constant": 3.76, "static_dielectric_constant": 12.1, "mean_born_charges_e": {"O": -2.06, "Si": 3.83, "Te": 4.2, "Ti": 5.04}}, "run_times": ["r²SCAN+rVV10 relaxation, perturbation theory with a field and Allen–Feldman sums in our DFT code (99 atoms): 592 s on 16 vCPUs (AMD EPYC)."]}